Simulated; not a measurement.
{"formula": "TiIr6Al5", "space_group": "Immm", "property": "Bader charges", "method": {"name": "r²SCAN, with Bader's analysis of the density", "program": "our DFT code", "known_error": "In our tests on over 100 crystals, our DFT code's and VASP's mean charges of an element differed by 0.01 e in the median, and by about 0.3 e at most, in perchlorates, where our DFT code's match a calculation with all the electrons."}, "notes": ["Sites are numbered by element in the order of the structure's list, and are given only where an element's atoms differ by 0.05 e or more.", "A Bader charge is not an oxidation state: in a salt it's usually smaller, and in an alloy it also counts how the atoms share the space.", "Our own script averages the atoms' charges, and gives any maximum of the density on a bond between two like atoms of a non-metal or metalloid to those atoms.", "Electrons between the atoms, as in an electride, count as an atom's unless the density has a maximum there.", "The values leave out spin–orbit coupling."], "structure": {"cell": {"a": 4.172, "b": 6.302, "c": 12.517}, "sites": [["Ti", "2a", 0, 0, 0], ["Ir", "4h", 0, 0.2458, 0.5], ["Ir", "8l", 0, 0.252, 0.167], ["Al", "2d", 0.5, 0, 0.5], ["Al", "4i", 0, 0, 0.3326], ["Al", "4j", 0.5, 0, 0.1664]], "relaxed_in": "r²SCAN", "starting_structure": "a calculated one from the Alexandria database"}, "values": {"mean_charges_e": {"Ti": 1.61, "Ir": -2.14, "Al": 2.25}, "charges_of_unlike_sites_e": {"Ir1": -2.08, "Ir2": -2.17}, "mean_basin_volumes_Å3": {"Ti": 8.2, "Ir": 22.5, "Al": 4.3}}, "ground_state": {"method": "r²SCAN", "program": "our DFT code", "energy_above_hull_meV_per_atom": 21, "magnetic_order": "none"}, "run_times": {"this_property": ["Our DFT code, r²SCAN single point with Bader charges (12 atoms, 540 k-points): 35 s on 4 vCPUs (AMD EPYC)."]}}